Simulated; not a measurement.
{"formula": "CaPd3Si2", "space_group": "C2/m", "property": "Bader charges", "method": {"name": "r²SCAN, with Bader's analysis of the density", "program": "our DFT code", "known_error": "In our tests on over 100 crystals, our DFT code's and VASP's mean charges of an element differed by 0.01 e in the median, and by about 0.3 e at most, in perchlorates, where our DFT code's match a calculation with all the electrons."}, "notes": ["Sites are numbered by element in the order of the structure's list, and are given only where an element's atoms differ by 0.05 e or more.", "A Bader charge is not an oxidation state: in a salt it's usually smaller, and in an alloy it also counts how the atoms share the space.", "Our own script averages the atoms' charges, and gives any maximum of the density on a bond between two like atoms of a non-metal or metalloid to those atoms.", "Electrons between the atoms, as in an electride, count as an atom's unless the density has a maximum there."], "caution": "The crystal's structure or ground state is in some doubt; see the notes after the results.", "structure": {"cell": {"a": 16.174, "b": 3.974, "c": 9.887, "beta": 107.96}, "sites": [["Ca", "2a", 0, 0, 0], ["Ca", "4i", 0.1568, 0, 0.6969], ["Pd", "2d", 0, 0.5, 0.5], ["Pd", "4i", 0.039, 0, 0.3273], ["Pd", "4i", 0.219, 0, 0.3944], ["Pd", "4i", 0.3223, 0, 0.0387], ["Pd", "4i", 0.3752, 0, 0.799], ["Si", "4i", 0.198, 0, 0.1299], ["Si", "4i", 0.3629, 0, 0.5528], ["Si", "4i", 0.4633, 0, 0.2241]], "relaxed_in": "r²SCAN", "starting_structure": "a calculated one from the Alexandria database"}, "values": {"mean_charges_e": {"Ca": 1.42, "Pd": -0.7, "Si": 0.34}, "charges_of_unlike_sites_e": {"Pd1": -0.65, "Pd2": -0.71, "Pd3": -0.67, "Pd4": -0.76, "Pd5": -0.7, "Si1": 0.29, "Si2": 0.53, "Si3": 0.21}, "mean_basin_volumes_Å3": {"Ca": 13.0, "Pd": 19.3, "Si": 15.0}}, "ground_state": {"method": "r²SCAN", "program": "our DFT code", "energy_above_hull_meV_per_atom": 25, "magnetic_order": "none"}, "notes_on_the_results": {"notes": ["The remaining notes are on the crystal's structure and ground state.", "The crystal lies 25 meV per atom above another structure of this formula, one built by analogy with a form of NaPd₃Si₂, in space group Imm2."]}, "run_times": {"this_property": ["Our DFT code, r²SCAN single point with Bader charges (18 atoms, 375 k-points): 21 s on 16 vCPUs (AMD EPYC)."]}}